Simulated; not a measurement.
{"formula": "C32H36Al2Cl2CrN2S2", "space_group": "P-1", "property": "relaxed structure and formation energy", "method": {"name": "r²SCAN+rVV10", "program": "dft", "known_error": "On molecular and organic crystals with hydrogen in our tests, none with a Hubbard U, it put 14 formation energies 0.1 eV per atom below their measured enthalpies, and made volumes 5% too small, on average. Its competing phases and elements may have used any of our builds. Put on one zero, their energies agreed within 0.13 meV per atom in nine of ten, but about one magnetic run in fifty ended in another state."}, "notes": ["The hull is built from a list of measured and predicted phases of these elements, in the same method. Most of those were relaxed by a learned potential and then loosely by DFT, which in a few left the potential's cell as it was.", "In our tests the cohesive energies of 22 transition metals missed by 0.4 eV per atom on average, and a compound carries its elements' errors in proportion.", "The formation energy leaves out zero-point energy, which matters with so much hydrogen.", "The cohesive energy is relative to free atoms, and not to free molecules.", "An organic compound can lie far above the hull and still keep, since its bonds change only over high barriers.", "The groups are judged by their atoms' distances, and leave out bonds to metals.", "A label such as H1 counts that element's sites, in the structure's order.", "Our list of phases has no other structure of this formula, so none was compared.", "Without a U, the gap in r²SCAN+rVV10 of a compound with moments on an open d shell can be several times too narrow.", "r²SCAN+rVV10 can choose the wrong magnetic order, or give one to a crystal that really has none."], "caution": "Some of these results are doubtful; see the notes after them.", "values": {"formation_energy_eV_per_atom": -0.105, "energy_above_hull_meV_per_atom": 220, "cohesive_energy_eV_per_atom": 4.79, "band_gap_eV": 2.49, "gap_is_direct": false, "least_direct_gap_eV": 2.51, "density_g_per_cm3": 1.45, "volume_Å3_per_atom": 10.28, "magnetic_order": "ferromagnetic", "kind_of_order_is_decided_in_this_method": false, "net_moment_μB_per_formula_unit": 4.0, "covalent_groups_of_non_metals_per_formula_unit": {"C12H8NS": 2, "C2H5": 4}, "dimensions_of_bonding": 0, "is_polar": false, "nearest_neighbours_Å": {"H–C": 1.08, "C–C": 1.39, "N–C": 1.45, "C–S": 1.76, "Al–C": 1.97, "N–Cr": 2.12, "Al–Cl": 2.32}, "neighbours": {"N": "2 C at 1.45 Å (113° apart), 1 Al at 2.00 Å and 1 Cr at 2.12 Å", "H1, H2, H3, H4, H5, H6, H7, H8, H9, H10, H11, H12, H13, H14, H15, H16, H17 and H18": "1 C at 1.08 to 1.10 Å", "Cr": "2 N at 2.12 Å (180° apart) and 2 Cl at 2.36 Å [CrN₂Cl₂ square, angles 86 to 94°]", "Al": "2 C at 1.97 Å, 1 N at 2.00 Å and 1 Cl at 2.32 Å [AlC₂NCl, with angles of 90 to 122°]", "C1 and C7": "2 C at 1.39 to 1.40 Å (121° apart) and 1 S at 1.76 Å", "C2 and C6": "2 C at 1.39 to 1.40 Å and 1 N at 1.45 Å", "C3 and C10": "2 H at 1.10 Å (105° apart), 1 C at 1.53 Å and 1 Al at 1.97 Å (C–C–Al 117 to 121°)", "C4, C5, C9, C11, C12, C13, C15 and C16": "1 H at 1.08 to 1.09 Å and 2 C at 1.39 Å (C–C–C 120 to 121°)", "C8 and C14": "3 H at 1.09 to 1.10 Å and 1 C at 1.53 Å", "S": "2 C at 1.76 Å (99° apart)", "Cl": "1 Al at 2.32 Å and 1 Cr at 2.36 Å (Al–Cl–Cr 85°)"}, "shortest_distances_of_other_pairs_Å": {"Cr–Al": 3.15}, "lowest_mixture_of_other_formulas": [{"formula": "CH4", "space_group": "I-43m", "share_of_atoms": 0.536, "formation_energy_eV_per_atom": -0.258, "structure_is_from": "the Materials Project"}, {"formula": "C", "share_of_atoms": 0.308}, {"formula": "Al(NH3)2Cl3", "space_group": "Pnma", "share_of_atoms": 0.052, "formation_energy_eV_per_atom": -1.018, "structure_is_from": "the Materials Project"}, {"formula": "Al(NH3)Cl3", "space_group": "Pbca", "share_of_atoms": 0.035, "formation_energy_eV_per_atom": -1.242, "structure_is_from": "the Materials Project"}, {"formula": "Cr2S3", "space_group": "R-3", "share_of_atoms": 0.033, "formation_energy_eV_per_atom": -1.059, "structure_is_from": "the Materials Project"}, {"formula": "AlN", "space_group": "P6_3mc", "share_of_atoms": 0.026, "formation_energy_eV_per_atom": -1.678, "structure_is_from": "the Materials Project"}, {"formula": "Al2S3", "space_group": "I4_1/amd", "share_of_atoms": 0.011, "formation_energy_eV_per_atom": -1.26, "structure_is_from": "the Materials Project"}], "energy_above_that_mixture_meV_per_atom": 220}, "structure": {"cell": {"a": 9.159, "b": 9.781, "c": 9.785, "alpha": 106.31, "beta": 94.19, "gamma": 107.3}, "sites": [["N", "2i", 0.0276, 0.2168, 0.1442], ["H", "2i", 0.0346, 0.1662, 0.558], ["H", "2i", 0.1354, 0.3721, 0.8015], ["H", "2i", 0.15, 0.3293, 0.5295], ["H", "2i", 0.1889, 0.8902, 0.1004], ["H", "2i", 0.1958, 0.0198, 0.4103], ["H", "2i", 0.2651, 0.7191, 0.6569], ["H", "2i", 0.2815, 0.8493, 0.5636], ["H", "2i", 0.2838, 0.1431, 0.0776], ["H", "2i", 0.3213, 0.1948, 0.4087], ["H", "2i", 0.3011, 0.1574, 0.5738], ["H", "2i", 0.3331, 0.5012, 0.025], ["H", "2i", 0.3559, 0.7606, 0.1744], ["H", "2i", 0.3903, 0.9346, 0.8913], ["H", "2i", 0.4, 0.0652, 0.7977], ["H", "2i", 0.408, 0.6603, 0.4168], ["H", "2i", 0.3805, 0.4407, 0.6545], ["H", "2i", 0.4461, 0.6999, 0.8262], ["H", "2i", 0.5119, 0.9445, 0.7604], ["Cr", "1a", 0, 0, 0], ["Al", "2i", 0.0535, 0.8411, 0.6886], ["C", "2i", 0.0543, 0.5599, 0.8244], ["C", "2i", 0.0672, 0.7066, 0.9066], ["C", "2i", 0.1038, 0.206, 0.4809], ["C", "2i", 0.1486, 0.4859, 0.8671], ["C", "2i", 0.1768, 0.777, 0.0329], ["C", "2i", 0.1888, 0.3104, 0.193], ["C", "2i", 0.2273, 0.4576, 0.2879], ["C", "2i", 0.2373, 0.1414, 0.4679], ["C", "2i", 0.2587, 0.5584, 0.9924], ["C", "2i", 0.2638, 0.8338, 0.6689], ["C", "2i", 0.272, 0.7037, 0.0755], ["C", "2i", 0.3087, 0.256, 0.1528], ["C", "2i", 0.3815, 0.5469, 0.3429], ["C", "2i", 0.3986, 0.9502, 0.7852], ["C", "2i", 0.4629, 0.3447, 0.2073], ["C", "2i", 0.4995, 0.4899, 0.3028], ["S", "2i", 0.077, 0.5275, 0.3398], ["Cl", "2i", 0.0945, 0.0922, 0.8143]], "relaxed_in": "r²SCAN+rVV10", "before_relaxation": {"source": "a measured one from the Crystallography Open Database", "space_group": "P-1", "cell": {"a": 9.35, "b": 9.926, "c": 10.062, "alpha": 106.48, "beta": 95.04, "gamma": 107.05}, "sites": [["N", "2i", 0.028, 0.2149, 0.1424], ["H", "2i", 0.051, 0.1767, 0.5445], ["H", "2i", 0.1306, 0.3904, 0.8128], ["H", "2i", 0.1533, 0.3155, 0.5077], ["H", "2i", 0.1842, 0.8748, 0.0874], ["H", "2i", 0.1888, 0.0296, 0.4273], ["H", "2i", 0.257, 0.7356, 0.6859], ["H", "2i", 0.2707, 0.8315, 0.5819], ["H", "2i", 0.2814, 0.1593, 0.0871], ["H", "2i", 0.2922, 0.1698, 0.3913], ["H", "2i", 0.2992, 0.1732, 0.5517], ["H", "2i", 0.3161, 0.5105, 0.0177], ["H", "2i", 0.3423, 0.7522, 0.1555], ["H", "2i", 0.3794, 0.9528, 0.877], ["H", "2i", 0.3927, 0.0495, 0.7728], ["H", "2i", 0.3999, 0.6397, 0.4025], ["H", "2i", 0.4058, 0.4515, 0.6641], ["H", "2i", 0.4644, 0.6924, 0.8219], ["H", "2i", 0.4833, 0.9337, 0.7595], ["Cr", "1a", 0, 0, 0], ["Al", "2i", 0.0501, 0.8412, 0.6946], ["C", "2i", 0.0529, 0.564, 0.8255], ["C", "2i", 0.0655, 0.7083, 0.9074], ["C", "2i", 0.1049, 0.2058, 0.4713], ["C", "2i", 0.1433, 0.4898, 0.8677], ["C", "2i", 0.1737, 0.7768, 0.0303], ["C", "2i", 0.1878, 0.3091, 0.1907], ["C", "2i", 0.2254, 0.4536, 0.2854], ["C", "2i", 0.2327, 0.1386, 0.4593], ["C", "2i", 0.2521, 0.5603, 0.9898], ["C", "2i", 0.2551, 0.8323, 0.6782], ["C", "2i", 0.2676, 0.7036, 0.0714], ["C", "2i", 0.3048, 0.2569, 0.1516], ["C", "2i", 0.3759, 0.5416, 0.3385], ["C", "2i", 0.3893, 0.9526, 0.7808], ["C", "2i", 0.4563, 0.3451, 0.2054], ["C", "2i", 0.4909, 0.4878, 0.299], ["S", "2i", 0.0762, 0.5191, 0.3374], ["Cl", "2i", 0.0898, 0.0888, 0.8173]]}}, "measured": ["Measured at 200 K: a = 9.350 Å, b = 9.926 Å, c = 10.062 Å, α = 106.48°, β = 95.04° and γ = 107.05° (Shuster et al., Organometallics, 2013; COD 4080407). The relaxed volume is 5.9% smaller. In the measured cell, the relaxed fractional coordinates put every atom but H within 0.13 Å of its measured place, and every H within 0.32 Å. A measured place of H is often rough, above all where it was found with X-rays, which hardly see H and put it too near the atom that it is bonded to."], "notes_on_the_results": {"notes": ["DFT reaches this structure both by itself and after a learned potential has taken the relaxation's first steps. No distortion of lower symmetry was looked for, except any that an order of spins or orbitals brings, so the crystal may be unstable against one.", "Its volume ends 6% smaller than in the measured structure from which it began. The calculation leaves out thermal and zero-point expansion.", "The strongest bonds, judged by their lengths, form separate CrAl₂C₃₂N₂H₃₆S₂Cl₂ groups, and the shortest contact between those is H–H at 2.16 Å. Between atoms other than H it is C–C at 3.31 Å.", "The formation energy is relative to N₂ molecules, H₂ molecules, antiferromagnetic bcc Cr, fcc Al, graphite, orthorhombic S₈ and Cl₂ molecules.", "The magnetic order is undecided, since the lowest states are too close to rank with confidence. The spins lie 9.2 Å or more apart and hardly couple, so they would be paramagnetic at all but the lowest temperatures.", "The band gap is indirect, from the zone-boundary point k = (0, 0.5, 0) to the zone-boundary point k = (0, 0, 0.5). Both edges of the gap belong to the majority spin. The least direct gap within one spin lies at the zone-boundary point k = (0, 0, 0.5). Here k is in the reciprocal axes of the conventional cell."]}, "run_times": {"relaxation_and_ground_state": ["The learned potential PET-OMat, first guess at the structure, which DFT may not use (77 atoms): 45 s on 4 vCPUs (AMD EPYC).", "r²SCAN+rVV10 single point, 17 runs: from 13 s (77 atoms, 12 k-points, spin-polarised, light settings) to 2.5 min (77 atoms, 60 k-points, spin-polarised) on 16 vCPUs, summing to 12 min.", "r²SCAN+rVV10 relaxation, 8 runs (spin-polarised): from 23 s (77 atoms, 18 k-points, 2 steps) to 4.7 min (77 atoms, 18 k-points, 13 steps) on 16 vCPUs, summing to 18 min.", "r²SCAN+rVV10 single point with band energies, 2 runs (77 atoms, 60 k-points, spin-polarised): 2.0 min (bands at 77 k-points) and 2.1 min (bands at 37 k-points) on 16 vCPUs (Intel Xeon).", "Together these used 9.1 vCPU-hours."]}}